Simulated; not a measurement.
{"series": "Ions by the loss of Cl from SiHₙCl, in the gas", "what_changes": "the number of H ligands, n", "about": "These values are gathered from the members' own records, and the series may have further members that aren't given here. A pair of members is compared in the methods that have both. The methods disagree on it if two put it in opposite orders, each by more than any stated margin, and it's otherwise too close to tell if one is within that margin. Signs are counted likewise. A percentage is null where the mean size is within the margin. Agreement between methods doesn't show that they're right.", "quantities": [{"quantity": "the threshold at 0 K of dissociative attachment, with the electron on what is lost, in eV", "methods_and_checks": ["A threshold is the least energy that an electron has to bring for the parts at rest, with no barrier or resonance calculated, and a negative one means that the step gives out energy. Single points in PySCF, in a triple-zeta basis with diffuse functions (quadruple zeta for CCSD(T)), on ωB97X-D3(BJ) structures, with a shared spin–orbit shift and, unless the value is vertical, zero-point energy. A member may never have been made. Each ion has the lowest form that any start reached. Other isomers weren't searched for, and may lie lower. Thresholds of attachment aren't checked against measurements."], "members": [{"member": "e⁻ + SiCl → Si + Cl⁻", "ωB97M-V": 0.88, "PBE0-D3(BJ)": 0.9, "r²SCAN-D4": 0.88, "B2GP-PLYP-D3(BJ)": 0.82, "CCSD(T)": 0.8}, {"member": "e⁻ + SiHCl → SiH + Cl⁻", "ωB97M-V": 0.92, "PBE0-D3(BJ)": 0.87, "r²SCAN-D4": 0.84, "B2GP-PLYP-D3(BJ)": 0.84, "CCSD(T)": 0.86}, {"member": "e⁻ + SiH2Cl → SiH2 + Cl⁻", "ωB97M-V": 0.02, "PBE0-D3(BJ)": 0.36, "r²SCAN-D4": 0.47, "B2GP-PLYP-D3(BJ)": 0.21, "CCSD(T)": 0.1}, {"member": "e⁻ + SiH3Cl → SiH3 + Cl⁻", "ωB97M-V": 1.11, "PBE0-D3(BJ)": 1.02, "r²SCAN-D4": 0.95, "B2GP-PLYP-D3(BJ)": 1.07, "CCSD(T)": 1.08}], "agreement": {"margin": 0.05, "all methods": {"on_each_member's_sign": {"agree": 3, "disagree": 0, "too_close_to_tell": 1}, "on_each_pair's_order": {"agree": 5, "disagree": 0, "too_close_to_tell": 1}}, "PBE0-D3(BJ) against ωB97M-V": {"on_each_member's_sign": {"agree": 3, "disagree": 0, "too_close_to_tell": 1}, "on_each_pair's_order": {"agree": 5, "disagree": 0, "too_close_to_tell": 1}, "mean_difference": 0.055, "mean_absolute_difference_as_percent_of_the_mean_size": 17.1, "mean_absolute_difference_in_changes_between_members_as_percent_of_their_mean_size": 41.1}, "r²SCAN-D4 against ωB97M-V": {"on_each_member's_sign": {"agree": 3, "disagree": 0, "too_close_to_tell": 1}, "on_each_pair's_order": {"agree": 5, "disagree": 0, "too_close_to_tell": 1}, "mean_difference": 0.0525, "mean_absolute_difference_as_percent_of_the_mean_size": 23.5, "mean_absolute_difference_in_changes_between_members_as_percent_of_their_mean_size": 57.7}, "B2GP-PLYP-D3(BJ) against ωB97M-V": {"on_each_member's_sign": {"agree": 3, "disagree": 0, "too_close_to_tell": 1}, "on_each_pair's_order": {"agree": 5, "disagree": 0, "too_close_to_tell": 1}, "mean_difference": 0.0025, "mean_absolute_difference_as_percent_of_the_mean_size": 12.6, "mean_absolute_difference_in_changes_between_members_as_percent_of_their_mean_size": 25.1}, "CCSD(T) against ωB97M-V": {"on_each_member's_sign": {"agree": 3, "disagree": 0, "too_close_to_tell": 1}, "on_each_pair's_order": {"agree": 5, "disagree": 0, "too_close_to_tell": 1}, "mean_difference": -0.0225, "mean_absolute_difference_as_percent_of_the_mean_size": 8.5, "mean_absolute_difference_in_changes_between_members_as_percent_of_their_mean_size": 15.4}}}, {"quantity": "the threshold at 0 K of dissociative ionisation, in eV", "methods_and_checks": ["A threshold is the least energy that an electron has to bring for the parts at rest, with no barrier or resonance calculated, and a negative one means that the step gives out energy. Single points in PySCF, in a triple-zeta basis with diffuse functions (quadruple zeta for CCSD(T)), on ωB97X-D3(BJ) structures, with a shared spin–orbit shift and, unless the value is vertical, zero-point energy. A member may never have been made. Each ion has the lowest form that any start reached. Other isomers weren't searched for, and may lie lower. The check that follows covers only the members that are marked as within it. On 16 measured thresholds of dissociative ionisation (of halomethanes, three hydrides and three carbonyls), ωB97M-V is off by a mean of 0.25 eV (2.1%), which passes the limit of 3% that was set beforehand, as do its trends."], "members": [{"member": "e⁻ + SiCl → Si⁺ + Cl + 2 e⁻", "ωB97M-V": 12.36, "PBE0-D3(BJ)": 12.61, "r²SCAN-D4": 12.74, "B2GP-PLYP-D3(BJ)": 12.33, "CCSD(T)": 12.44}, {"member": "e⁻ + SiHCl → SiH⁺ + Cl + 2 e⁻", "ωB97M-V": 12.24, "PBE0-D3(BJ)": 12.46, "r²SCAN-D4": 12.61, "B2GP-PLYP-D3(BJ)": 12.22, "CCSD(T)": 12.3}, {"member": "e⁻ + SiH2Cl → SiH2⁺ + Cl + 2 e⁻", "ωB97M-V": 12.65, "PBE0-D3(BJ)": 12.81, "r²SCAN-D4": 12.91, "B2GP-PLYP-D3(BJ)": 12.62, "CCSD(T)": 12.73}, {"member": "e⁻ + SiH3Cl → SiH3⁺ + Cl + 2 e⁻", "ωB97M-V": 12.67, "PBE0-D3(BJ)": 12.76, "r²SCAN-D4": 12.86, "B2GP-PLYP-D3(BJ)": 12.59, "CCSD(T)": 12.7}], "agreement": {"margin": 0.05, "all methods": {"on_each_member's_sign": {"agree": 4, "disagree": 0}, "on_each_pair's_order": {"agree": 5, "disagree": 0, "too_close_to_tell": 1}}, "PBE0-D3(BJ) against ωB97M-V": {"on_each_member's_sign": {"agree": 4, "disagree": 0}, "on_each_pair's_order": {"agree": 5, "disagree": 0, "too_close_to_tell": 1}, "mean_difference": 0.18, "mean_absolute_difference_as_percent_of_the_mean_size": 1.4, "mean_absolute_difference_in_changes_between_members_as_percent_of_their_mean_size": 34.2}, "r²SCAN-D4 against ωB97M-V": {"on_each_member's_sign": {"agree": 4, "disagree": 0}, "on_each_pair's_order": {"agree": 5, "disagree": 0, "too_close_to_tell": 1}, "mean_difference": 0.3, "mean_absolute_difference_as_percent_of_the_mean_size": 2.4, "mean_absolute_difference_in_changes_between_members_as_percent_of_their_mean_size": 43.0}, "B2GP-PLYP-D3(BJ) against ωB97M-V": {"on_each_member's_sign": {"agree": 4, "disagree": 0}, "on_each_pair's_order": {"agree": 5, "disagree": 0, "too_close_to_tell": 1}, "mean_difference": -0.04, "mean_absolute_difference_as_percent_of_the_mean_size": 0.3, "mean_absolute_difference_in_changes_between_members_as_percent_of_their_mean_size": 11.4}, "CCSD(T) against ωB97M-V": {"on_each_member's_sign": {"agree": 4, "disagree": 0}, "on_each_pair's_order": {"agree": 5, "disagree": 0, "too_close_to_tell": 1}, "mean_difference": 0.0625, "mean_absolute_difference_as_percent_of_the_mean_size": 0.5, "mean_absolute_difference_in_changes_between_members_as_percent_of_their_mean_size": 10.8}}}, {"quantity": "the threshold at 0 K of dissociative attachment, with the electron on what remains, in eV", "methods_and_checks": ["A threshold is the least energy that an electron has to bring for the parts at rest, with no barrier or resonance calculated, and a negative one means that the step gives out energy. Single points in PySCF, in a triple-zeta basis with diffuse functions (quadruple zeta for CCSD(T)), on ωB97X-D3(BJ) structures, with a shared spin–orbit shift and, unless the value is vertical, zero-point energy. A member may never have been made. Each ion has the lowest form that any start reached. Other isomers weren't searched for, and may lie lower. Thresholds of attachment aren't checked against measurements."], "members": [{"member": "e⁻ + SiCl → Si⁻ + Cl", "ωB97M-V": 3.19, "PBE0-D3(BJ)": 2.97, "r²SCAN-D4": 2.92, "B2GP-PLYP-D3(BJ)": 3.08, "CCSD(T)": 2.92}, {"member": "e⁻ + SiHCl → SiH⁻ + Cl", "ωB97M-V": 3.38, "PBE0-D3(BJ)": 3.04, "r²SCAN-D4": 2.94, "B2GP-PLYP-D3(BJ)": 3.21, "CCSD(T)": 3.13}, {"member": "e⁻ + SiH2Cl → SiH2⁻ + Cl", "ωB97M-V": 2.62, "PBE0-D3(BJ)": 2.64, "r²SCAN-D4": 2.67, "B2GP-PLYP-D3(BJ)": 2.69, "CCSD(T)": 2.56}, {"member": "e⁻ + SiH3Cl → SiH3⁻ + Cl", "ωB97M-V": 3.25, "PBE0-D3(BJ)": 3.23, "r²SCAN-D4": 3.25, "B2GP-PLYP-D3(BJ)": 3.33, "CCSD(T)": 3.23}], "agreement": {"margin": 0.05, "all methods": {"on_each_member's_sign": {"agree": 4, "disagree": 0}, "on_each_pair's_order": {"agree": 4, "disagree": 1, "too_close_to_tell": 1}}, "PBE0-D3(BJ) against ωB97M-V": {"on_each_member's_sign": {"agree": 4, "disagree": 0}, "on_each_pair's_order": {"agree": 5, "disagree": 1}, "mean_difference": -0.14, "mean_absolute_difference_as_percent_of_the_mean_size": 4.8, "mean_absolute_difference_in_changes_between_members_as_percent_of_their_mean_size": 54.7}, "r²SCAN-D4 against ωB97M-V": {"on_each_member's_sign": {"agree": 4, "disagree": 0}, "on_each_pair's_order": {"agree": 4, "disagree": 1, "too_close_to_tell": 1}, "mean_difference": -0.165, "mean_absolute_difference_as_percent_of_the_mean_size": 6.1, "mean_absolute_difference_in_changes_between_members_as_percent_of_their_mean_size": 74.4}, "B2GP-PLYP-D3(BJ) against ωB97M-V": {"on_each_member's_sign": {"agree": 4, "disagree": 0}, "on_each_pair's_order": {"agree": 5, "disagree": 1}, "mean_difference": -0.0325, "mean_absolute_difference_as_percent_of_the_mean_size": 3.5, "mean_absolute_difference_in_changes_between_members_as_percent_of_their_mean_size": 39.7}, "CCSD(T) against ωB97M-V": {"on_each_member's_sign": {"agree": 4, "disagree": 0}, "on_each_pair's_order": {"agree": 5, "disagree": 1}, "mean_difference": -0.15, "mean_absolute_difference_as_percent_of_the_mean_size": 4.8, "mean_absolute_difference_in_changes_between_members_as_percent_of_their_mean_size": 40.2}}}]}